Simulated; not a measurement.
{"formula": "MnScInS3", "space_group": "Cmcm", "property": "infrared spectrum", "method": {"name": "r²SCAN, from the harmonic vibrations at Γ and the Born charges, with those charges from Berry phases, and with the electronic permittivity in HSE06", "program": "dft", "known_error": "In our tests of r²SCAN on 200 measured infrared and Raman lines of 41 crystals, half of the frequencies were within 1.6% and nine in ten within 7%, soft ones worst, but no intensity was compared with a measurement; none of those tests was on a magnet."}, "notes": ["In our tests HSE06's electronic permittivity was 5% below the measured one in MnO, and 7 to 25% below PBEsol+U's in four oxides.", "By symmetry, the optical modes are 5Ag + 4B1g + B2g + 5B3g, seen in Raman spectra alone; 6B1u + 6B2u + 4B3u, seen in infrared spectra alone; and 2Au, seen in neither.", "Only a few kinds of bond are examined in naming a mode's motion, so it may also stretch others.", "The magnetic order has less symmetry than the atoms, and the modes are averaged over its domains, so any splitting that it causes is left out.", "The lines are at their harmonic, transverse frequencies, and a negative one is imaginary. Stability away from Γ wasn't calculated. Intensities are areas, averaged over directions and for a mole of the formula as it's written. A relative one has the largest as 100, and is null where symmetry forbids the line. Brackets give the direction of the field that is absorbed. Only the main shares of the kinetic energy are given.", "The remaining notes are on the crystal's structure and ground state.", "r²SCAN can choose the wrong magnetic order, or give one to a crystal that really has none."], "caution": "Some of these results are doubtful; see the notes after them.", "values": {"infrared_active_lines": 16, "strongest_line_cm-1": null, "as_calculated_for_the_unstable_structure": {"strongest_line_cm-1": 254, "its_intensity_km_per_mol": 1054, "total_intensity_km_per_mol": 3461, "highest_polar_longitudinal_frequency_cm-1": 384, "lines": [{"frequency_cm-1": -41, "symmetry": "B1u (∥ c)", "relative_intensity": 11, "raman_active": false, "kinetic_energy": "In 60%, S 22%"}, {"frequency_cm-1": 32, "symmetry": "B1g", "relative_intensity": null, "raman_active": true, "kinetic_energy": "In 100%"}, {"frequency_cm-1": 34, "symmetry": "Ag", "relative_intensity": null, "raman_active": true, "kinetic_energy": "In 61%, Mn 29%"}, {"frequency_cm-1": 35, "symmetry": "B3g", "relative_intensity": null, "raman_active": true, "kinetic_energy": "In 99%"}, {"frequency_cm-1": 41, "symmetry": "B3u (∥ a)", "relative_intensity": 4, "raman_active": false, "kinetic_energy": "In 63%, S 19%"}, {"frequency_cm-1": 68, "symmetry": "B2u (∥ b)", "relative_intensity": 19, "raman_active": false, "kinetic_energy": "In 50%, S 35%"}, {"frequency_cm-1": 86, "symmetry": "B1u (∥ c)", "relative_intensity": 0, "raman_active": false, "kinetic_energy": "S 58%, Sc 39%"}, {"frequency_cm-1": 88, "symmetry": "Ag", "relative_intensity": null, "raman_active": true, "kinetic_energy": "Mn 42%, In 39%, S 19%"}, {"frequency_cm-1": 97, "symmetry": "B1g", "relative_intensity": null, "raman_active": true, "kinetic_energy": "Mn 74%, S 25%"}, {"frequency_cm-1": 98, "symmetry": "Au", "relative_intensity": null, "raman_active": false, "kinetic_energy": "S 58%, Sc 42%"}, {"frequency_cm-1": 106, "symmetry": "B2u (∥ b)", "relative_intensity": 0, "raman_active": false, "kinetic_energy": "Mn 63%, S 17%"}, {"frequency_cm-1": 127, "symmetry": "B3u (∥ a)", "relative_intensity": 0, "raman_active": false, "kinetic_energy": "Mn 51%, S 33%, Sc 17%"}, {"frequency_cm-1": 128, "symmetry": "B3g", "relative_intensity": null, "raman_active": true, "kinetic_energy": "Mn 53%, S 47%"}, {"frequency_cm-1": 182, "symmetry": "B1u (∥ c)", "relative_intensity": 12, "raman_active": false, "kinetic_energy": "Sc 48%, S 27%, Mn 25%"}, {"frequency_cm-1": 197, "symmetry": "B1g", "relative_intensity": null, "raman_active": true, "kinetic_energy": "S 98%"}, {"frequency_cm-1": 197, "symmetry": "B2g", "relative_intensity": null, "raman_active": true, "kinetic_energy": "S 100%"}, {"frequency_cm-1": 202, "symmetry": "B2u (∥ b)", "relative_intensity": 0, "raman_active": false, "kinetic_energy": "Sc 60%, S 36%"}, {"frequency_cm-1": 216, "symmetry": "Au", "relative_intensity": null, "raman_active": false, "kinetic_energy": "Sc 58%, S 42%"}, {"frequency_cm-1": 216, "symmetry": "B3u (∥ a)", "relative_intensity": 94, "raman_active": false, "kinetic_energy": "Sc 59%, S 41%"}, {"frequency_cm-1": 228, "symmetry": "Ag", "relative_intensity": null, "raman_active": true, "kinetic_energy": "S 79%, Mn 21%", "motion": "stretches Mn–S"}, {"frequency_cm-1": 234, "symmetry": "B3g", "relative_intensity": null, "raman_active": true, "kinetic_energy": "S 98%"}, {"frequency_cm-1": 241, "symmetry": "B2u (∥ b)", "relative_intensity": 12, "raman_active": false, "kinetic_energy": "S 79%", "motion": "stretches Mn–S"}, {"frequency_cm-1": 245, "symmetry": "B1g", "relative_intensity": null, "raman_active": true, "kinetic_energy": "S 77%, Mn 23%", "motion": "stretches Mn–S"}, {"frequency_cm-1": 248, "symmetry": "B3u (∥ a)", "relative_intensity": 17, "raman_active": false, "kinetic_energy": "S 77%, Mn 23%", "motion": "stretches Mn–S"}, {"frequency_cm-1": 252, "symmetry": "Ag", "relative_intensity": null, "raman_active": true, "kinetic_energy": "S 96%"}, {"frequency_cm-1": 254, "symmetry": "B1u (∥ c)", "relative_intensity": 100, "raman_active": false, "kinetic_energy": "S 52%, Sc 36%"}, {"frequency_cm-1": 275, "symmetry": "B1u (∥ c)", "relative_intensity": 0, "raman_active": false, "kinetic_energy": "S 60%, Sc 39%"}, {"frequency_cm-1": 297, "symmetry": "B2u (∥ b)", "relative_intensity": 40, "raman_active": false, "kinetic_energy": "Sc 67%, S 32%"}, {"frequency_cm-1": 298, "symmetry": "Ag", "relative_intensity": null, "raman_active": true, "kinetic_energy": "S 95%", "motion": "stretches Mn–S"}, {"frequency_cm-1": 300, "symmetry": "B3g", "relative_intensity": null, "raman_active": true, "kinetic_energy": "S 100%"}, {"frequency_cm-1": 329, "symmetry": "B2u (∥ b)", "relative_intensity": 6, "raman_active": false, "kinetic_energy": "S 69%, Sc 22%", "motion": "stretches Mn–S"}, {"frequency_cm-1": 348, "symmetry": "B3g", "relative_intensity": null, "raman_active": true, "kinetic_energy": "S 55%, Mn 45%", "motion": "stretches Mn–S"}, {"frequency_cm-1": 357, "symmetry": "B1u (∥ c)", "relative_intensity": 12, "raman_active": false, "kinetic_energy": "S 50%, Mn 36%", "motion": "stretches Mn–S"}]}}, "structure": {"cell": {"a": 3.764, "b": 13.744, "c": 10.255}, "sites": [["Mn", "4c", 0, 0.4275, 0.25], ["Sc", "4a", 0, 0, 0], ["In", "4c", 0, 0.7163, 0.25], ["S", "4c", 0, 0.0414, 0.25], ["S", "8f", 0, 0.373, 0.0347]], "relaxed_in": "r²SCAN", "starting_structure": "a calculated one from the Alexandria database"}, "ground_state": {"method": "r²SCAN", "program": "dft", "energy_above_hull_meV_per_atom": 93, "magnetic_order": "antiferromagnetic"}, "notes_on_the_results": {"notes": ["The second strongest line, at 216 cm⁻¹, is 94% as strong as the strongest, so a small error could make them change places. No line or strength counts as a value, since the structure is unstable.", "The Born charges, as means over directions and each element's atoms, are 1.84 for Mn, 3.87 for Sc, 2.50 for In and −2.74 for S. A line's dipole needn't follow from the mean Born charges, since their principal values run from 2.68 to 4.61 for Sc, from 1.86 to 2.87 for In and from −3.27 to −2.24 for S.", "An imaginary frequency means that in r²SCAN the crystal would distort along that vibration. Moving the atoms along the vibration at 41i cm⁻¹ would lower the space group to Cmc2_1.", "The remaining notes are on the crystal's structure and ground state.", "Without a U, the gap in r²SCAN of a compound with moments on an open d shell can be several times too narrow."]}, "run_times": {"this_property": ["r²SCAN finite-difference Γ-point phonons with their ground state (24 atoms, 48 k-points, spin-polarised): 34 min on 16 vCPUs (Intel Xeon).", "r²SCAN single point with Berry-phase polarisation, 22 runs (24 atoms, 120 k-points, spin-polarised): 53 s to 3.2 min each on 16 vCPUs, summing to 46 min.", "HSE06 single point (24 atoms, 20 k-points, spin-polarised): 4.4 min on 16 vCPUs (Intel Xeon).", "HSE06 DFPT permittivity and Born charges with their ground state (24 atoms, 20 k-points, further k-points of its own for the field's response, spin-polarised): 53 min on 32 vCPUs (Intel Xeon).", "Together these used 51 vCPU-hours."]}}